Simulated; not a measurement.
{"material": "ScGe2", "structure_type": "space group Cmcm", "space_group": "Cmcm (63)", "method": "Plane-wave PAW DFT, on a perfect, fully ordered crystal. r²SCAN, PBEsol and RPBE each relaxed it at 0 K within its space group, and searched its primitive cell for a lower electronic or magnetic state. Each keeps its own lattice. The main method is r²SCAN, whose lattice and moments any further method takes, with no such search. Spin–orbit coupling is left out unless it's named. Each film or square line is a flawless single crystal at 295 K, with the bulk's bands, and with walls that are assumed to scatter every electron diffusely. Grain boundaries, liners, surface states and confinement are left out, so the narrowest widths only show that model's limit. It's solved in the relaxation-time approximation, in which each state takes the transport time of the nearest patch of the Fermi surface in the bulk's full Boltzmann solution for scattering by phonons. A mean is over 192 evenly spread orientations, as for long grains in series.", "lab_check": "This model passed its lab check on elemental metals' films. With diffuse faces the main method differed from 16 measured rises in resistivity of thin single-crystal films, of 6 elemental metals and nearly all from one laboratory, by 39% on average (12 too low), where our limit for passing is 50%, and gave about half of the one magnet's. It differed from 12 less certain values by a factor of 1.5 on average. An earlier study of this model missed a stricter limit on more films. Lines are unchecked. No compound has a firm check.", "conventional_cell_by_method": {"r²SCAN": {"a_A": 3.8665, "b_A": 15.0658, "c_A": 3.7867}, "PBEsol": {"a_A": 3.8584, "b_A": 14.6403, "c_A": 3.7769}, "RPBE": {"a_A": 3.9515, "b_A": 15.087, "c_A": 3.8572}}, "primitive_cell_in_r²SCAN": {"vectors_A": [[1.9332, -7.5329, 0.0], [1.9332, 7.5329, 0.0], [0.0, 0.0, 3.7867]], "fractional_sites": [["Sc", 0.8971, 0.1029, 0.25], ["Sc", 0.1029, 0.8971, 0.75], ["Ge", 0.5558, 0.4442, 0.25], ["Ge", 0.4442, 0.5558, 0.75], ["Ge", 0.2516, 0.7484, 0.25], ["Ge", 0.7484, 0.2516, 0.75]]}, "largest_difference_from_a_fuller_solution_on_the_Cartesian_axes_at_5_to_20_nm_percent": {"r²SCAN": 1.5, "PBEsol": 1.3, "RPBE": 1.5}, "widths_nm": [2, 3, 4, 5, 7, 10, 15, 20, 30, 50], "mean_resistivity_uohm_cm": {"r²SCAN": {"bulk": 21.3, "film": [54.2, 44.1, 38.7, 35.3, 31.3, 28.2, 25.8, 24.6, 23.4, 22.5], "line": [92.1, 68.7, 56.8, 49.6, 41.3, 35.1, 30.2, 27.8, 25.5, 23.7]}, "PBEsol": {"bulk": 17.2, "film": [47.3, 38.2, 33.3, 30.2, 26.6, 23.7, 21.4, 20.3, 19.2, 18.4], "line": [82.7, 61.1, 50.2, 43.5, 35.9, 30.1, 25.6, 23.3, 21.2, 19.5]}, "RPBE": {"bulk": 21.4, "film": [53.6, 43.7, 38.4, 35.1, 31.2, 28.1, 25.7, 24.6, 23.4, 22.6], "line": [90.4, 67.6, 56.0, 49.0, 40.9, 34.8, 30.0, 27.7, 25.5, 23.8]}}, "least_and_most_of_the_orientations_tried_in_r²SCAN_uohm_cm": {"film": {"5 nm": [19.7, 53.9], "10 nm": [16.5, 42.3], "20 nm": [14.8, 36.4]}, "line": {"5 nm": [30.4, 75.9], "10 nm": [21.8, 52.9], "20 nm": [17.3, 41.5]}}, "by_top_face_in_r²SCAN_uohm_cm": {"(001), with the current along [100]": {"film": {"5 nm": 38.8, "10 nm": 29.0, "20 nm": 23.8}, "line": {"5 nm": 48.6, "10 nm": 33.4, "20 nm": 25.8}}, "(001), with the current at right angles to [100]": {"film": {"5 nm": 51.0, "10 nm": 41.8, "20 nm": 36.4}, "line": {"5 nm": 74.8, "10 nm": 52.2, "20 nm": 41.1}}, "(100), with the current along [001]": {"film": {"5 nm": 23.6, "10 nm": 18.4, "20 nm": 15.8}, "line": {"5 nm": 31.2, "10 nm": 21.8, "20 nm": 17.3}}, "(100), with the current at right angles to [001]": {"film": {"5 nm": 51.3, "10 nm": 41.1, "20 nm": 35.9}, "line": {"5 nm": 74.8, "10 nm": 52.2, "20 nm": 41.1}}, "(010), with the current along [001]": {"film": {"5 nm": 19.7, "10 nm": 16.5, "20 nm": 14.8}, "line": {"5 nm": 31.2, "10 nm": 21.8, "20 nm": 17.3}}, "(010), with the current at right angles to [001]": {"film": {"5 nm": 27.3, "10 nm": 23.3, "20 nm": 21.2}, "line": {"5 nm": 48.5, "10 nm": 33.3, "20 nm": 25.8}}, "(110), with the current along [001]": {"film": {"5 nm": 23.7, "10 nm": 18.5, "20 nm": 15.7}, "line": {"5 nm": 31.3, "10 nm": 21.9, "20 nm": 17.4}}, "(110), with the current at right angles to [001]": {"film": {"5 nm": 50.0, "10 nm": 40.0, "20 nm": 35.0}, "line": {"5 nm": 71.0, "10 nm": 50.5, "20 nm": 40.1}}, "(101), with the current along [10-1]": {"film": {"5 nm": 25.3, "10 nm": 20.8, "20 nm": 18.5}, "line": {"5 nm": 32.0, "10 nm": 24.2, "20 nm": 20.2}}, "(101), with the current at right angles to [10-1]": {"film": {"5 nm": 53.9, "10 nm": 42.3, "20 nm": 36.4}, "line": {"5 nm": 75.9, "10 nm": 52.9, "20 nm": 41.5}}, "(011), with the current along [100]": {"film": {"5 nm": 38.8, "10 nm": 28.9, "20 nm": 23.8}, "line": {"5 nm": 48.9, "10 nm": 33.6, "20 nm": 26.0}}, "(011), with the current at right angles to [100]": {"film": {"5 nm": 52.5, "10 nm": 41.3, "20 nm": 35.5}, "line": {"5 nm": 73.5, "10 nm": 50.9, "20 nm": 39.9}}, "(111), with the current along [10-1]": {"film": {"5 nm": 25.3, "10 nm": 20.8, "20 nm": 18.5}, "line": {"5 nm": 32.0, "10 nm": 24.2, "20 nm": 20.2}}, "(111), with the current at right angles to [10-1]": {"film": {"5 nm": 52.3, "10 nm": 41.4, "20 nm": 35.8}, "line": {"5 nm": 74.3, "10 nm": 51.9, "20 nm": 40.8}}}, "mean_resistivity_of_a_10_nm_line": {"range_across_methods_as_percent_of_their_mean": 15.0, "over_copper's_in_the_same_functional": {"r²SCAN": 4.32, "PBEsol": 3.75, "RPBE": 4.01}}, "mean_resistivity_of_a_5_nm_line": {"range_across_methods_as_percent_of_their_mean": 13.0, "over_copper's_in_the_same_functional": {"r²SCAN": 3.42, "PBEsol": 3.03, "RPBE": 3.17}}, "run_times": ["r²SCAN relaxation of the crystal, with a search for lower electronic states, in the DFT code (6 atoms): 121 s on 32 vCPUs (AMD EPYC).", "PBEsol relaxation of the crystal, with a search for lower electronic states, in the DFT code (6 atoms): 297 s on 32 vCPUs (Intel Xeon).", "RPBE relaxation of the crystal, with a search for lower electronic states, in the DFT code (6 atoms): 185 s on 32 vCPUs (Intel Xeon).", "r²SCAN phonons and phonon-limited resistivity, in the DFT code (6 atoms): 170 s on one H100.", "PBEsol phonons and phonon-limited resistivity, in the DFT code (6 atoms): 96 s on one H100.", "RPBE phonons and phonon-limited resistivity, in the DFT code (6 atoms): 1,441 s on 32 vCPUs (Intel Xeon)."]}